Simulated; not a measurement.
{"fragment": "CH2CCH2", "formula": "C3H4", "face": "Cu(111)", "about": "Part of a network of reactions for the thermal atomic layer deposition of Cu on itself. The slab was cut from the crystal at rev-vdW-DF2's lattice (a = 3.608 Å), and is 6.2 Å thick, with its lowest 50% of atoms held. In rev-vdW-DF2's tests of this slab with Cl, CO and an adatom, a finer k-mesh than the energies' moved an energy of adsorption by up to 0.02 eV (1.4%), a wider cell (where the site was the same) by 0.03 eV (2.2%), and more held layers by 0.04 eV (3.0%), where the percentages are of those energies' mean size.", "method": "Plane-wave PAW DFT. rev-vdW-DF2 made the structures and vibrations, from starts that learned potentials proposed, and r²SCAN+rVV10, optB88-vdW and RPBE are single points on those structures. optB88-vdW is close kin to rev-vdW-DF2, so their agreement shows little, and RPBE has no dispersion, so it binds large fragments too weakly. A star marks what is adsorbed. Each fragment is alone in its cell on a clean face, where a film that grows is crowded and rough. Energies are electronic, with no zero-point energy unless they say so. The slab is Cu64, with its lowest 32 atoms held, in a cell of 0.90 nm² by 22.5 Å, with a dipole correction. Its k-mesh is 2×2 shifted for structures and 4×4 shifted for energies, which are extrapolated from a Gaussian smearing of 0.2 eV. Each energy had a search for lower electronic states. rev-vdW-DF2's also tested for a magnet, and the other methods have spin only where it found one. Free molecules and solids were relaxed in rev-vdW-DF2 too, in cells and meshes of their own, and each method has one cutoff for them and the slab. Atoms count as bonded within 1.22 times the sum of their covalent radii plus 0.1 Å, and hollows of different stacking aren't told apart. Wavenumbers are with the slab held still, so by the reduced mass the stretch of a bond to one of its atoms is too low, by up to about half where that atom is much the lighter.", "search": "The learned potential PET-MAD relaxed 112 starts, which were made by docking it at random sites. It then tried 64 changes to the lowest. Another learned potential relaxed 144 more starts. DFT relaxed 5 of the proposed structures.", "known_errors": ["Against 9 binding energies of H, O and small molecules on Ru, Rh and Ir, derived from measurements, the mean absolute error was 0.33 eV (29% of the mean size) in rev-vdW-DF2, 0.49 (43%) in r²SCAN+rVV10, 0.33 (29%) in optB88-vdW and 0.29 (25%) in RPBE. In rev-vdW-DF2, all of them were too strong. RPBE's error is mostly that of NH₃ and two alkanes, which it binds too weakly or not at all. In rev-vdW-DF2, 7 differences between them of over 0.2 eV (0.61 on average) were 25% off, and 100% had the right sign. So rev-vdW-DF2 missed our pass mark (0.2 eV and 25%, with differences under 50% off and 85% right in sign). Trends between faces are barely tested. No measured case had a halogen, a precursor or a large ligand, or was on Mo or a compound.", "A random 75 early fragments were searched again, about three times as hard and from another seed. In rev-vdW-DF2 that found a state over 0.1 eV lower (3% of a mean formation energy) in 6 of them, by at most 0.8 eV. The larger ones among them had had about 50 to 65 starts on PET-MAD, where later ones have 112."], "first_starts_that_became_something_else_on_PET-MAD": {"cyclo[CCH2CH2]*": 1}, "adsorption_energy_eV": {"reaction": "CH2CCH2(g) → CH2CCH2*", "rev-vdW-DF2": -0.63, "r²SCAN+rVV10": -1.0, "optB88-vdW": -0.58, "RPBE": 0.34, "range": "1.34 eV, 210% of their mean size (0.42 eV without RPBE)", "signs": "differ, but only by RPBE's"}, "formation_energy_eV": {"reaction": "3 CH4(g) → CH2CCH2* + 4 H2(g)", "rev-vdW-DF2": 4.08, "r²SCAN+rVV10": 4.2, "optB88-vdW": 4.07, "RPBE": 5.18, "range": "1.11 eV, 25% of their mean size (0.13 eV without RPBE)", "signs": "agree"}, "desorption": {"about": "Whole, by detailed balance with an ideal gas, assuming that every collision sticks with no barrier, on 15 sites a nm². It may react sooner. The adsorbate's atoms vibrate harmonically on a rigid slab, with imaginary modes and those under 50 cm⁻¹ raised to that, which understates the entropy of what is loosely bound.", "°C": [200, 300, 400], "rev-vdW-DF2_zero_point_change_on_adsorbing_eV": 0.03, "free_energy_of_adsorption_at_10_Pa_eV": {"rev-vdW-DF2": [0.62, 0.88, 1.13], "r²SCAN+rVV10": [0.25, 0.51, 0.76], "optB88-vdW": [0.67, 0.93, 1.18]}, "log10_rate_constant_per_s": {"rev-vdW-DF2": [10.7, 11.8, 12.5], "r²SCAN+rVV10": [6.8, 8.5, 9.7], "optB88-vdW": [11.3, 12.2, 12.9], "range": [4.5, 3.7, 3.2]}, "unbound_at_this_structure_or_too_weakly_bound_for_a_rate_in": ["RPBE"]}, "in_rev-vdW-DF2": {"bonded": "C to 1 Cu (×2); C to 2 Cu", "bonds_to_the_slab_Å": {"C1–Cu(s)": [2.08], "C4–Cu(s)": [1.97, 2.34], "C5–Cu(s)": [2.07]}, "own_bonds_Å": {"C1–H2": 1.1, "C1–H3": 1.09, "C1–C4": 1.43, "C4–C5": 1.43, "C5–H6": 1.09, "C5–H7": 1.1}, "bader_charge_e": -0.48, "bader_charges_e": {"C1": -0.17, "H2": 0.02, "H3": 0.03, "C4": -0.25, "C5": -0.17, "H6": 0.03, "H7": 0.02}, "work_function_eV": {"clean": 5.02, "with_it": 4.7}, "d_band_centre_of_the_bonded_atoms_when_clean_eV": -2.44, "largest_move_of_a_slab_atom_Å": 0.16, "wavenumbers_cm-1": "53 147 166 267 332 396 482 571 679 803 871 950 959 1123 1255 1412 1424 2944 2945 3037 3044", "poses_and_their_eV_above_it_on_the_structures_mesh": [["C to 1 Cu (×2); C to 2 Cu", 0.0], ["C to 1 Cu (×2); C to 3 Cu", 0.0], ["C to 1 Cu (×2); C to 2 Cu", 0.05]], "structure_Å": "C1 0.00 0.00 2.09; H2 -0.75 -0.42 2.78; H3 0.16 1.08 2.22; C4 1.10 -0.80 1.68; C5 1.17 -2.18 2.07; H6 2.16 -2.61 2.25; H7 0.39 -2.58 2.74; Cu(s) -0.51 -0.23 0.09; Cu(s) 2.18 -0.21 0.14; Cu(s) 0.82 -2.54 0.07"}, "run_times": ["a search for a fragment's poses with the learned potential PET-MAD (71 atoms): 650 s on 16 vCPUs (Intel Xeon).", "relaxations with a learned potential, and not DFT (71 atoms): 13 s on one shared H100.", "rev-vdW-DF2 relaxation of a slab, 6 runs (64 to 71 atoms): 33 to 495 s each on 16 vCPUs (AMD EPYC, Intel Xeon).", "rev-vdW-DF2 single point on a slab, with a search for lower electronic states, 3 runs (64 to 71 atoms): 61 to 564 s each on 16 vCPUs (AMD EPYC, Intel Xeon).", "r²SCAN+rVV10 single point on a slab, with a search for lower electronic states, 2 runs (64 to 71 atoms): 133 to 156 s each on 16 vCPUs (AMD EPYC).", "optB88-vdW single point on a slab, with a search for lower electronic states, 2 runs (64 to 71 atoms): 51 to 123 s each on 16 vCPUs (AMD EPYC, Intel Xeon).", "RPBE single point on a slab, with a search for lower electronic states, 2 runs (64 to 71 atoms): 42 to 68 s each on 16 vCPUs (AMD EPYC).", "rev-vdW-DF2 force constants of an adsorbate by finite differences in the DFT code, 2 runs (71 atoms): 277 to 970 s each on 16 vCPUs (AMD EPYC, Intel Xeon)."]}